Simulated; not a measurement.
{"formula": "USCl3", "space_group": "Imma", "property": "refractive index and optical absorption", "method": {"name": "r²SCAN+rVV10 by independent particles, moved to HSE06's gap, without excitons, local fields, phonons or spin–orbit coupling", "program": "dft", "known_error": "We have no test on magnets, and in our tests on 54 other crystals with direct gaps over 1.2 eV, it missed the refractive index measured below the gap by 3% on average."}, "notes": ["Spin–orbit coupling, which is left out, splits a partly filled f shell, and may change the gap and this spectrum markedly.", "The onsets share the error of HSE06's gap. We have no test on such magnets, and in our tests on four magnetic dioxides of actinides HSE06 missed the measured gap by 0.3 eV on average.", "The remaining notes are on the crystal's structure and ground state.", "A partly filled 5f shell has several states in r²SCAN, and a calculation can end in one that is up to 0.1 eV per atom above the lowest, with another gap and another ranking of the magnetic orders. In our tests against measurement, r²SCAN bound uranium's fluorides and chlorides too strongly, by 0.06 to 0.24 eV per atom, and most at its highest valences.", "The ground state's moments on uranium are the spins alone, without the orbital moments that spin–orbit coupling brings. The real moments on uranium, and their order, may be quite different, or they may vanish.", "r²SCAN puts the filled 5f levels of uranium too high and the empty ones too low, so the real gap may be much wider than r²SCAN's, as it was by 1.5 to 2 eV in our tests of three dioxides.", "With spin–orbit coupling a gap in r²SCAN+rVV10 is usually too narrow, so it needn't be nearer the real one than the gap without.", "r²SCAN+rVV10 can choose the wrong magnetic order, or give one to a crystal that really has none."], "structure": {"cell": {"a": 8.015, "b": 8.616, "c": 8.245}, "sites": [["U", "4c", 0.25, 0.25, 0.25], ["S", "4e", 0, 0.25, 0.0582], ["Cl", "4e", 0, 0.25, 0.4665], ["Cl", "8g", 0.25, 0.5389, 0.25]], "relaxed_in": "r²SCAN+rVV10", "starting_structure": "a calculated one from the Alexandria database"}, "values": {"refractive_index_at_long_wavelengths": 2.15, "electronic_permittivity": 4.64, "refractive_index_at_589_nm": 2.34, "refractive_index_at_589_nm_by_polarisation": {"along a": 2.61, "along b": 2.27, "along c": 2.11}, "birefringence_at_long_wavelengths": 0.351, "birefringence_at_589_nm": 0.501, "abbe_number": null, "onset_of_direct_absorption_at_1_per_μm_eV": 2.43, "onset_above_band_gap_eV": 0.29, "onset_of_direct_absorption_at_10_per_μm_eV": 2.91, "direct_absorption_at_589_nm_per_μm": 0, "efficiency_of_an_ideal_solar_cell_0.5_μm_thick_by_direct_absorption_percent": 13.7}, "ground_state": {"method": "r²SCAN+rVV10", "program": "dft", "energy_above_hull_meV_per_atom": 143, "magnetic_order": "antiferromagnetic"}, "notes_on_the_results": {"notes": ["Every transition is moved up by 0.95 eV, which makes the least direct gap 2.13 eV, as in HSE06. That is also its band gap.", "The transition across r²SCAN+rVV10's least direct gap is weak: its Kane energy 2|p|²/m is 0.02 eV, as a mean over polarisations (0.00 along a, 0.05 along b and 0.00 along c). That is summed over the 3 transitions within about 0.03 eV of the lowest. The first transition at that point whose mean Kane energy is 1 eV or more lies 1.88 eV higher.", "Some polarisation reaches 1 per μm at 2.20 eV, and at 2.52 eV all of them do, a spread of 0.31 eV. By axis, it is first reached at 2.52 eV along a, 2.20 eV along b and 2.39 eV along c. In between, the strongest absorption falls back to 1.8 per μm, at 2.51 eV.", "Up to 9 eV, the mean ε₂, smoothed by 0.1 eV, has 6 peaks, of which the lowest in energy and the most prominent are 2.7 at 3.1 eV, 4.4 at 4.0 eV, 3.9 at 4.7 eV and 3.7 at 7.3 eV.", "The mean index rises by 0.2309 from 656 to 486 nm, for an Abbe number of 5.8, which doesn't count, since the crystal absorbs at or near those wavelengths.", "Sunlight (AM1.5G) offers 11.8 mA/cm² above the band gap of 2.13 eV, of which a film 500 nm thick on a mirror, with no reflection at its front, absorbs 8.2. With only the radiative loss of a perfect absorber with that gap, a film's efficiency would be 13.7%.", "In a magnet one shift for all transitions is crude, and those within an ion's own shell, which colour many such crystals, are missing. Local fields would lower the index and the absorption most for light polarised perpendicular to its chains. With uranium, spin–orbit coupling could lower the edge by anything from almost nothing to about 1.2 eV, and no value from this spectrum is corrected for that. If p, d or f levels of uranium form a band edge, spin–orbit coupling mixes them, which can brighten a weak or forbidden transition, though not one that parity forbids, and can shrink the spread between polarisations. r²SCAN+rVV10 misplaces the f levels of uranium, so the transitions from or to them are unreliable."]}, "run_times": {"this_property": ["HSE06 single point with band energies, 2 runs (20 atoms, 3×3×3 k-mesh, bands at 7 k-points, spin-polarised): 7.7 to 8.0 min each on 32 vCPUs (Intel Xeon).", "PBEsol+U single point, 2 runs (20 atoms, 4 k-points, spin-polarised): 31 to 47 s each on 4 vCPUs (Intel Xeon).", "PBEsol+U search for the lowest filling of the orbitals (20 atoms, 4 k-points, spin-polarised, light settings): 8.2 min on 4 vCPUs (Intel Xeon).", "r²SCAN+rVV10 single point with independent-particle optics, 2 runs (20 atoms, 96 k-points, spin-polarised): 72 s (1 k-point for the optics, 80 empty bands) and 8.1 min (149 empty bands, k·p interpolation between the k-points) on 16 vCPUs.", "Together these used 11 vCPU-hours."]}}